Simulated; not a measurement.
{"formula": "K3Ta2AsSe11", "space_group": "Cc", "property": "relaxed structure and ground state", "method": {"name": "HSEsol", "program": "dft", "in_general": "The crystal is relaxed with density functional theory in a plane-wave PAW code, using HSEsol, a hybrid of PBEsol with a quarter of exact exchange at short range, with spin. DFT starts from a learned potential's guess (PET-MAD or PET-OMat) where that lies near the starting structure, and from the starting structure too where the guess goes far. A few collinear magnetic orders are tried wherever a moment survives, and the relaxation keeps the starting symmetry unless such an order lowers it. All this is at 0 K, for perfectly ordered crystals, without zero-point energy, spin–orbit coupling, a Hubbard U or long-range dispersion forces. Here r²SCAN relaxes each crystal first and searches its magnetic orders. HSEsol then relaxes it again on a coarser k-mesh, and its energy is corrected to the usual mesh by the change that r²SCAN shows between the two. In HSE06, where we tested it, that leaves an error of about 2 meV per atom in an insulator, and up to 20 in a metal. Where both functionals give a crystal no moments and a gap of over 0.15 eV, and r²SCAN shows that the coarser mesh displaces its structure, that is corrected in the same way.", "caveats": ["HSEsol keeps HSE06's screening length, which HSE06's authors chose partly by its agreement with 13 solids' measured band gaps, and this crystal may have been among them."]}, "values": {"volume_Å3_per_atom": 27.65, "density_g_per_cm3": 5.03, "formation_energy_eV_per_atom": -0.829, "band_gap_eV": 1.96, "least_direct_gap_eV": 2.02, "magnetic_order": "none"}, "structure": {"cell": {"a": 14.847, "b": 13.036, "c": 9.857, "beta": 99.74}, "sites": [["K", "4a", 0, 0.0675, 0], ["K", "4a", 0.1149, 0.4163, 0.7559], ["K", "4a", 0.2453, 0.072, 0.6578], ["Ta", "4a", 0.2005, 0.2283, 0.2726], ["Ta", "4a", 0.3845, 0.295, 0.087], ["As", "4a", 0.4636, 0.1565, 0.8153], ["Se", "4a", 0.0371, 0.1673, 0.6738], ["Se", "4a", 0.0891, 0.3087, 0.0742], ["Se", "4a", 0.118, 0.346, 0.4274], ["Se", "4a", 0.1304, 0.0768, 0.3291], ["Se", "4a", 0.2068, 0.2044, 0.0124], ["Se", "4a", 0.2975, 0.4634, 0.0249], ["Se", "4a", 0.3058, 0.405, 0.2503], ["Se", "4a", 0.3311, 0.2502, 0.4822], ["Se", "4a", 0.3695, 0.1605, 0.2932], ["Se", "4a", 0.3961, 0.3196, 0.829], ["Se", "4a", 0.396, 0.1002, 0.0098]], "relaxed_in": "HSEsol", "starting_structure": "a measured one from the Crystallography Open Database", "before_relaxation": {"space_group": "Cc", "cell": {"a": 14.924, "b": 12.938, "c": 9.943, "beta": 100.32}, "sites": [["K", "4a", 0, 0.0675, 0], ["K", "4a", 0.1196, 0.4193, 0.7515], ["K", "4a", 0.2468, 0.0768, 0.6657], ["Ta", "4a", 0.2014, 0.2274, 0.272], ["Ta", "4a", 0.3861, 0.2904, 0.0871], ["As", "4a", 0.4651, 0.1494, 0.818], ["Se", "4a", 0.0383, 0.1704, 0.6733], ["Se", "4a", 0.0902, 0.3098, 0.0718], ["Se", "4a", 0.1208, 0.3481, 0.4265], ["Se", "4a", 0.1297, 0.0765, 0.3289], ["Se", "4a", 0.2062, 0.2015, 0.0126], ["Se", "4a", 0.3006, 0.4625, 0.0241], ["Se", "4a", 0.3089, 0.4046, 0.2488], ["Se", "4a", 0.3337, 0.2471, 0.4821], ["Se", "4a", 0.3703, 0.1554, 0.2944], ["Se", "4a", 0.3952, 0.3136, 0.828], ["Se", "4a", 0.4006, 0.0925, 0.0125]]}}, "measured": ["Measured at an unlisted temperature: a = 14.924 Å, b = 12.938 Å, c = 9.943 Å and β = 100.32° (Do and Kanatzidis, Journal of Alloys and Compounds 381, 41, 2004; COD 1536479). The relaxed volume is 0.5% smaller. In the measured cell, the relaxed fractional coordinates put every atom within 0.11 Å of its measured place."], "notes_on_the_results": {"notes": ["Relaxed K₃Ta₂AsSe₁₁: space group Cc, 34 atoms in the primitive cell, 27.65 Å³ per atom, 5.03 g/cm³", "Neighbours: K1 has 11 Se at 3.35 to 4.09 Å and 2 Ta at 4.10 and 4.22 Å [1 more Se at 4.37 Å]. K2 has 10 Se at 3.37 to 4.00 Å and 1 As at 3.95 Å [1 more Se at 4.13 Å]. K3 has 10 Se at 3.24 to 4.12 Å and 1 As at 3.53 Å [2 more Se at 4.46 to 4.48 Å]. Ta1 and Ta2 have 7 Se at 2.33 to 2.87 Å [distorted TaSe₇ pentagonal bipyramid]. As has 3 Se (1 at 2.36, 1 at 2.37 and 1 at 2.42 Å) and 2 K at 3.53 and 3.95 Å. Se1 and Se4 have 1 Ta at 2.33 to 2.34 Å and 4 K at 3.24 to 3.60 Å. Se2 has 1 Se at 2.37 Å, 1 Ta at 2.56 Å (Se–Se–Ta 63°) and 3 K (1 at 3.44, 1 at 3.52 and 1 at 4.00 Å). Se3 has 1 As at 2.37 Å, 1 Ta at 2.61 Å (As–Se–Ta 103°) and 2 K at 3.37 and 3.53 Å. Se5 has 1 Se at 2.37 Å, 2 Ta at 2.60 and 2.87 Å and 4 K at 3.53 to 4.02 Å. Se6 and Se8 have 1 Se at 2.33 to 2.35 Å, 1 Ta at 2.57 to 2.60 Å (Se–Se–Ta 63 to 64°) and 2 K at 3.28 to 3.51 Å. Se7 and Se9 have 1 Se at 2.33 to 2.35 Å, 2 Ta at 2.58 to 2.81 Å and 2 K at 3.48 to 3.85 Å. Se10 and Se11 have 1 As at 2.36 to 2.42 Å, 1 Ta at 2.60 to 2.66 Å (As–Se–Ta 90 to 92°) and 3 K at 3.64 to 4.12 Å. The shortest Ta–Ta distance is 3.64 Å.", "Formation energy: −0.829 eV per atom, from bcc K (space group Im-3m), bcc Ta (space group Im-3m), black As (space group Cmce; HSEsol puts this form 19 meV per atom lower than grey As) and trigonal Se (space group P3_121).", "Magnetism: no moments.", "r²SCAN had relaxed the crystal to 28.92 Å³ per atom.", "Band gap (HSEsol): 1.96 eV, indirect, from a point near k = (0, 0.67, 0) to a point near k = (0.84, 0.04, −0.57). The least direct gap is 2.02 eV, at a point near k = (0.74, 0, −0.56). On this structure r²SCAN's gap is 1.50 eV, and its least direct gap is 1.56 eV. Here k is in the reciprocal axes of the conventional cell."]}, "run_times": {"this_calculation": ["The learned potential PET-MAD, first guess at the structure, which DFT may not use (34 atoms): 11 s on 4 vCPUs (Intel Xeon).", "r²SCAN single point, 3 runs (34 atoms): from 27 s (12 k-points, spin-polarised) to 35 s (45 k-points) on 16 vCPUs, summing to 90 s.", "r²SCAN single point (34 atoms, 9 k-points): 19 s on 4 vCPUs (AMD EPYC).", "r²SCAN relaxation (34 atoms, 12 k-points, 8 steps): 48 s on 16 vCPUs (Intel Xeon).", "HSEsol relaxation (34 atoms, 9 k-points, 10 steps): 47 min on 32 vCPUs (AMD EPYC).", "r²SCAN single point with band energies, 3 runs (34 atoms, 12 k-points): from 53 s (bands at 60 k-points) to 66 s (bands at 69 k-points) on 16 vCPUs (AMD EPYC), summing to 2.9 min.", "HSEsol single point with band energies (34 atoms, 9 k-points, bands at 3 k-points): 7.5 min on 32 vCPUs (AMD EPYC).", "Together these used 31 vCPU-hours."]}}